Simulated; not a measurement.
{"fragment": "N2O", "formula": "N2O", "covered_by": "CO*, 10 in the cell, or 9.9 a nm²", "face": "Rh(111)", "about": "Part of a network of reactions for the thermal atomic layer deposition of Rh on itself. The slab was cut from the crystal at rev-vdW-DF2's lattice (a = 3.811 Å), and is 6.6 Å thick, with its lowest 50% of atoms held. In rev-vdW-DF2's tests of this slab with Cl, CO and an adatom, a finer k-mesh than the energies' moved an energy of adsorption by up to 0.01 eV (0.6%), a wider cell (where the site was the same) by 0.04 eV (2.1%), and more held layers by 0.06 eV (3.0%), where the percentages are of those energies' mean size. The clean slab has no moment in rev-vdW-DF2, but r²SCAN+rVV10 has a magnetic state that is 3 meV an atom lower, which isn't used.", "method": "Plane-wave PAW DFT in our DFT code. rev-vdW-DF2 made the structures and vibrations, from starts that learned potentials proposed, and r²SCAN+rVV10, optB88-vdW and RPBE are single points on those structures. optB88-vdW is close kin to rev-vdW-DF2, so their agreement shows little. RPBE has no dispersion, so it binds large fragments too weakly, to the slab and to each other. A star marks what is adsorbed. Energies are electronic, with no zero-point energy unless they say so. PET-MAD ran with D3 dispersion. The slab is Rh64, with its lowest 32 atoms held, in a cell of 1.01 nm² by 25 Å, with a dipole correction. Its k-mesh is 2×2 shifted for structures and 3×3 shifted for energies, which are extrapolated from a Gaussian smearing of 0.2 eV. Each energy had a search for lower electronic states. rev-vdW-DF2's also tested for a magnet, and the other methods have spin only where it found one. In a bond or a structure the slab's atoms are marked (s) and the layer's (l), and z is from the slab's highest atom under the layer alone. Atoms count as bonded within 1.22 times the sum of their covalent radii plus 0.1 Å, and hollows of different stacking aren't told apart. Wavenumbers are with the slab held still, so by the reduced mass the stretch of a bond to one of its atoms is too low, by up to about half where that atom is much the lighter. The layer is held still too, so the stretch of a heavy atom's bond to one of its light atoms can be several times too low. The layer's copies are spectators, and whatever the equation names is added to them. Every structure has that same count, which stay whole on the slab but are arranged anew, and its energy is taken against the layer alone, as its own search arranged it, which needn't be the lowest way. What is added can squeeze the spectators into the rest of a small cell, which can cost more than on a wide face at this coverage. Only a metal atom that is added, bare or in a complex, may bond to spectators, and not if one of its ligands is their like. Any other bond to one counts as another species, and so as another step. Whether such a layer would form, or last at a process's temperature, isn't tested here.", "the_layer_alone_in_rev-vdW-DF2": {"copies_by_their_bonds": {"C to 3 Rh": 6, "C to 2 Rh": 2, "C to 1 Rh": 2}}, "known_errors": ["Against 9 binding energies of H, O and small molecules on Ru, Rh and Ir, derived from measurements, the mean absolute error was 0.33 eV (29% of the mean size) in rev-vdW-DF2, 0.49 (43%) in r²SCAN+rVV10, 0.33 (29%) in optB88-vdW and 0.29 (25%) in RPBE. In rev-vdW-DF2, all of them were too strong. RPBE's error is mostly that of NH₃ and two alkanes, which it binds too weakly or not at all. In rev-vdW-DF2, 7 differences between them of over 0.2 eV (0.61 on average) were 25% off, and 100% had the right sign. So rev-vdW-DF2 missed our pass mark (0.2 eV and 25%, with differences under 50% off and 85% right in sign). Trends between faces are barely tested. No measured case had a halogen, a precursor or a large ligand, or was on Mo or a compound.", "That check is of clean faces. Among spectators only two values were checked, water's binding among O on Ru and CO's barrier to burning among O on Rh (with 0.44 of a layer, against the measured 0.5), and the mean absolute error was 0.18 eV (20% of the mean size) in rev-vdW-DF2, 0.33 (37%) in r²SCAN+rVV10, 0.18 (21%) in optB88-vdW and 0.27 (30%) in RPBE. These are too few for a pass.", "A lower arrangement may exist. A fragment that is no step's reactant has seldom had such a start.", "Of 161 random states and tops on covered faces, a search twice as long from another seed found one lower by over 0.1 eV for 29 (18%), by 1.12 eV at most, and only a higher one for 25. It found one for 1 of the 2 that had none.", "In 14 random cases with no spin in the narrower cells, VASP's r²SCAN+rVV10 gave the saddles' heights over their two ends within 0.008 eV of this program's on average (1.0% of their mean size), and 0.04 eV at worst."], "search": "The learned potential PET-MAD relaxed 56 starts, and then 32 changes to the lowest. The starts brought the free molecule down onto the layer or into a hole in it, or took its poses from the clean face, so a lower form may lie behind a barrier. Another learned potential relaxed the lowest again. DFT relaxed 6 of the proposed structures.", "reaction": "N2O(g) → N2O*", "its_energy_eV": {"covered": {"rev-vdW-DF2": -0.54, "r²SCAN+rVV10": -0.75, "optB88-vdW": -0.59, "RPBE": 0.41, "range": "1.16 eV, 203% of their mean size (0.21 eV without RPBE)", "signs": "differ, but only by RPBE's"}, "clean": {"rev-vdW-DF2": -0.6, "r²SCAN+rVV10": -0.79, "optB88-vdW": -0.57, "RPBE": 0.22}}, "rise_from_the_clean_face_eV": {"rev-vdW-DF2": 0.06, "r²SCAN+rVV10": 0.04, "optB88-vdW": -0.01, "RPBE": 0.18, "range": "0.19 eV, of values near zero (0.07 eV without RPBE)", "signs": "too near zero to tell"}, "entrance": "PET-MAD pressed the molecule through the layer onto the slab and lifted it off in several ways, and DFT relaxed only the highest point of the lowest one or two, with the height of its centre held and springs that keep its bonds from stretching far, which can raise it. A point whose layer then moved by over 0.8 Å is passed over, so the easiest way in may be lower. It lay 4.7 Å from the slab, and at 0.00 eV against the free molecule in rev-vdW-DF2. So no clear barrier over the gas was seen, but the potential may hide one further in.", "in_rev-vdW-DF2": {"bonded": "N to 1 Rh", "bonded_on_the_clean_face": "N to 2 Rh; N to 1 Rh", "bonds_to_the_slab_Å": {"N1–Rh(s)": [2.06]}, "own_bonds_Å": {"N1–N2": 1.14, "N2–O3": 1.18}, "bader_charge_e": 0.01, "bader_charges_e": {"N1": -0.06, "N2": 0.33, "O3": -0.25}, "work_function_eV": {"the_layer_alone": 7.07, "with_it": 6.84}, "wavenumbers_cm-1": "41 46 188 198 201 502 503 1318 2348", "to_the_nearest_spectators_Å": ["N1–C(l) 3.14", "N1–C(l) 3.14", "N1–C(l) 3.14"], "structure_Å": "N1 0.00 0.00 1.91; N2 0.00 0.00 3.05; O3 0.00 0.00 4.22; Rh(s) 0.00 0.00 -0.15; C(l) 2.67 -1.54 1.29; C(l) -2.65 -1.59 1.34; C(l) 0.05 3.09 1.34"}, "run_times": ["a search for a fragment's layers with the learned potential PET-MAD (104 atoms): 1,546 s on 16 vCPUs (AMD EPYC).", "anneals by molecular dynamics, and relaxations with a learned potential, and not DFT (84 atoms): 80 s on one shared H100.", "relaxations with a learned potential, and not DFT, 2 runs (84 to 87 atoms): 1 to 2 s each on one shared H100.", "rev-vdW-DF2 relaxation of a slab in our DFT code, 10 runs (84 to 87 atoms): 51 to 297 s each on 16 vCPUs (AMD EPYC, Intel Xeon).", "rev-vdW-DF2 single point on a slab in our DFT code, with a search for lower electronic states, 6 runs (84 to 87 atoms): 37 to 697 s each on 16 vCPUs (AMD EPYC, Intel Xeon).", "a search for a fragment's poses with the learned potential PET-MAD (67 atoms): 658 s on 16 vCPUs (AMD EPYC).", "a search for a fragment's poses among spectators with the learned potential PET-MAD (87 atoms): 872 s on 16 vCPUs (Intel Xeon).", "r²SCAN+rVV10 single point on a slab in our DFT code, with a search for lower electronic states, 4 runs (84 to 87 atoms): 171 to 322 s each on 16 vCPUs (AMD EPYC).", "optB88-vdW single point on a slab in our DFT code, with a search for lower electronic states, 4 runs (84 to 87 atoms): 48 to 86 s each on 16 vCPUs (AMD EPYC, Intel Xeon).", "RPBE single point on a slab in our DFT code, with a search for lower electronic states, 4 runs (84 to 87 atoms): 43 to 150 s each on 16 vCPUs (AMD EPYC, Intel Xeon).", "rev-vdW-DF2 force constants of an adsorbate by finite differences in our DFT code (87 atoms): 300 s on 16 vCPUs (AMD EPYC).", "rev-vdW-DF2 relaxation with a molecule's height held in our DFT code, with the learned potential PET-MAD choosing the steps, 2 runs (87 atoms): 97 to 212 s each on 16 vCPUs (AMD EPYC, Intel Xeon)."]}